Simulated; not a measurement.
{"material": "amorphous B₅₅C₂₈H₁₇ at 2.052 g/cm³", "nominal_atomic_percent": {"B": 55.0, "C": 28.0, "H": 17.0}, "how_its_cells_were_made": "Learned potentials (NEPs) cooled 6 melts of about 112 atoms (starting temperature 3000 to 3300 K) at 26 to 450 K/ps, at the stated density. Of several coolings of each, the amorphous one of lowest energy was annealed by the learned potential PET-MAD. The amorphous ones were 6 from NEP89. VASP, in r²SCAN+rVV10 without spin, then relaxed each glass's atoms at 0 K. Springs hindered gas molecules from forming while it was hot. The density is an input. So fast a quench leaves far more dangling bonds than a real film has, and the composition may really crystallise or unmix.", "cell": "Number 3 of 6. One cell's values scatter about the glass's.", "atoms_in_the_cell": {"B": 61, "C": 31, "H": 19}, "structure": {"method": "A learned potential's quench, last relaxed in r²SCAN+rVV10 by our DFT code.", "cubic_cell_side_angstrom": 9.474, "positions_angstrom": {"B": [[8.1, 7.46, 7.47], [4.2, 8.93, 0.68], [6.81, 4.78, 0.06], [5.62, 6.81, 1.78], [3.72, 8.68, 2.61], [3.46, 2.42, 2.61], [4.53, 7.38, 7.18], [5.6, 6.44, 5.69], [2.74, 8.11, 7.44], [1.46, 1.27, 8.53], [9.38, 5.46, 4.5], [9.03, 8.02, 3.96], [4.75, 2.85, 1.6], [7.5, 0.9, 8.09], [9.07, 8.38, 8.35], [6.04, 3.17, 7.15], [2.98, 6.02, 1.51], [5.09, 4.74, 9.23], [8.4, 4.58, 2.46], [8.88, 1.32, 9.08], [8.11, 9.39, 0.06], [1.06, 7.92, 9.41], [1.35, 1.13, 6.76], [9.18, 0.42, 4.05], [2.91, 2.95, 5.36], [0.69, 4.79, 0.59], [4.55, 6.01, 0.75], [3.12, 6.86, 3.07], [3.81, 6.17, 6.16], [7.0, 6.13, 3.61], [2.79, 3.53, 0.23], [3.36, 7.36, 0.4], [5.3, 8.54, 1.92], [8.2, 0.83, 2.59], [9.41, 0.67, 7.52], [8.21, 9.2, 6.81], [2.81, 0.31, 8.18], [5.66, 8.05, 8.24], [0.29, 6.78, 2.26], [4.54, 4.05, 3.11], [2.59, 5.78, 8.82], [0.43, 0.04, 9.21], [6.26, 2.9, 3.86], [3.73, 5.2, 7.72], [4.21, 9.09, 7.44], [4.83, 7.34, 3.24], [4.39, 1.48, 4.03], [7.15, 8.18, 4.09], [4.35, 5.71, 2.51], [7.11, 3.87, 1.53], [7.33, 3.22, 9.21], [4.61, 3.78, 7.95], [7.15, 0.5, 4.08], [9.38, 8.84, 2.37], [5.0, 1.87, 8.9], [6.75, 9.17, 2.56], [7.19, 8.7, 8.16], [8.19, 9.01, 5.14], [7.85, 7.8, 2.48], [3.52, 3.92, 6.65], [5.09, 7.57, 0.33]], "C": [[3.76, 3.06, 4.09], [0.83, 1.54, 4.41], [7.99, 9.11, 1.57], [2.27, 7.3, 8.71], [6.65, 5.5, 6.55], [2.55, 6.82, 5.44], [5.99, 3.25, 2.38], [2.56, 7.74, 1.79], [6.71, 4.11, 6.06], [0.72, 4.59, 5.49], [8.79, 2.77, 9.3], [4.33, 3.21, 0.05], [9.18, 5.53, 1.47], [1.65, 2.8, 8.86], [7.32, 3.82, 4.78], [8.03, 6.12, 6.75], [1.79, 7.81, 6.25], [7.06, 6.5, 2.09], [2.19, 4.94, 0.69], [5.95, 1.51, 4.48], [0.6, 6.73, 3.85], [2.07, 6.71, 4.17], [3.44, 0.52, 3.39], [1.08, 8.03, 1.53], [0.42, 3.51, 9.26], [7.65, 5.47, 1.24], [7.98, 4.95, 3.98], [4.2, 0.5, 8.89], [6.48, 2.14, 8.26], [5.97, 7.12, 4.37], [1.7, 1.82, 5.47]], "H": [[8.34, 3.39, 2.01], [5.89, 1.61, 5.58], [1.24, 5.19, 6.24], [0.85, 7.39, 6.64], [8.4, 1.88, 2.12], [8.69, 5.41, 7.25], [6.2, 5.49, 7.52], [1.51, 4.18, 4.84], [2.34, 2.47, 2.17], [4.6, 5.57, 5.34], [0.98, 2.22, 3.56], [1.5, 8.63, 5.59], [4.42, 0.22, 6.43], [0.2, 3.77, 5.98], [8.51, 6.38, 5.81], [7.98, 2.95, 4.92], [7.58, 4.42, 8.61], [1.98, 3.26, 7.9], [2.39, 0.68, 3.6]]}}, "density": {"method": "It's an input.", "g_per_cm3": 2.05}, "pressure": {"method": "The static pressure at that density, in r²SCAN+rVV10 by our DFT code.", "known_error": "It was within 1.5 GPa of VASP's in 19 films. It depends on the quench, and isn't a prediction of a deposited film's stress.", "gpa": 2.3}, "thermal_conductivity": {"method": "Calculated by the harmonic theory of Allen and Feldman, in r²SCAN+rVV10 without spin, by our plane-wave PAW DFT code. That relaxed the cell's atoms again at its volume, to 0.003 eV/Å, and found its force constants by perturbation theory, at 500 eV and the k-point (¼, ¼, ¼). They were interpolated to 4×4×4 wavevectors. The long-ranged forces of the Born charges are left out in this cell, where the filled and empty levels at that k-point, which may be a defect's, lie within 0.5 eV, and the levels there are smeared by 0.05 eV. A mode's diffusivity sums its couplings to the others by the heat flux, and we gave that sum's delta function a Gaussian's standard deviation of 2.2 meV, which is four spacings of the lower half of the modes. The modes have Bose–Einstein statistics, and the structure is frozen at every temperature. Anharmonicity, the long free paths of sound waves, any electrons' heat and a film's interfaces are left out.", "known_error": "It failed its check, and can read far too low. For 17 films of silicon nitride, silicon and carbon at room temperature, it gave a median 0.7 of the measured value, and 0.4 to 1.0 for eight in ten. It told them apart no better than one constant does. Hydrogenated silicon came out at a third of the measured value, and a bulk diamond-like carbon at under a tenth. Three carbon films read 0.8 to 1.5 at room temperature, and 0.4 to 0.9 at 100 K.", "cautions": ["Some of these results are doubtful; see the notes after them."], "at_300_k_w_per_m_k": 1.35, "along_x_y_and_z_at_300_k_w_per_m_k": [1.46, 1.34, 1.24], "by_temperature_w_per_m_k": {"100 K": 0.403, "150 K": 0.694, "200 K": 0.957, "250 K": 1.17, "300 K": 1.35, "400 K": 1.59, "500 K": 1.73, "600 K": 1.83}, "notes_on_the_results": {"cautions": ["In this cell, halving or doubling the Gaussian changes the value at 100 K by 16%."]}}, "run_times": ["r²SCAN+rVV10 relaxation, perturbation theory and Allen–Feldman sums in our DFT code (111 atoms): 351 s on 16 vCPUs (AMD EPYC)."]}